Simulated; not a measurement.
{"formula": "GdYAsI2", "space_group": "P3m1", "property": "band gap", "method": {"name": "HSE06, without phonons or spin–orbit coupling", "program": "dft", "known_error": "In our tests HSE06 left no gap in two magnets that are measured to have one of about 1 eV or more."}, "notes": ["The calculation keeps the crystal's symmetry, so it could miss a gap that needs orbitals or charges to order, or atoms to pair.", "The remaining notes are on the crystal's structure and ground state.", "Without a U, r²SCAN+rVV10 can turn an insulating oxide or halide with moments into a metal."], "caution": "The crystal's structure or ground state is in some doubt; see the notes after the results.", "values": {"band_gap_eV": 0.0}, "structure": {"cell": {"a": 4.171, "c": 10.606}, "sites": [["Gd", "1a", 0, 0, 0], ["Y", "1b", "1/3", "2/3", 0.2919], ["As", "1c", "2/3", "1/3", 0.1484], ["I", "1a", 0, 0, 0.4811], ["I", "1b", "1/3", "2/3", 0.8084]], "relaxed_in": "r²SCAN+rVV10", "starting_structure": "a calculated one from the Open Quantum Materials Database"}, "ground_state": {"method": "r²SCAN+rVV10", "program": "dft", "energy_above_hull_meV_per_atom": 0, "band_gap_eV": 0.0, "band_gap_with_spin_orbit_eV": 0.0, "magnetic_order": "antiferromagnetic"}, "notes_on_the_results": {"notes": ["The remaining notes are on the crystal's structure and ground state.", "A non-collinear magnetic order, of which none was calculated, is likely to be lower.", "r²SCAN+rVV10 can choose the wrong magnetic order in a metal."]}, "run_times": {"this_property": ["HSE06 single point with band energies, 2 runs (20 atoms, 24 k-points, bands at 9 k-points, spin-polarised): 6.2 to 8.1 min each on 32 vCPUs (Intel Xeon).", "PBEsol+U single point, 2 runs (20 atoms, 6 k-points, spin-polarised): 17 to 20 s each on 4 vCPUs (Intel Xeon).", "PBEsol+U search for the lowest filling of the orbitals (20 atoms, 6 k-points, spin-polarised, light settings): 5.4 min on 4 vCPUs (Intel Xeon).", "Together these used 8.0 vCPU-hours."]}}